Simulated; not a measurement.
{"formula": "LaRu2P", "space_group": "Cmcm", "property": "plasma frequency and Fermi velocity", "method": {"name": "r²SCAN", "program": "The DFT code and BoltzTraP2 26.3.1", "known_error": "In our tests on 28 metals, its plasma frequencies missed the measured ones by 13% in the median and were mostly too high, most of all in the magnets Fe and FeSn, at 1.7 and 2.6 times the measured."}, "notes": ["BoltzTraP2 interpolated the bands from 900 irreducible k-points. The sums over the Fermi surface are at 300 K, without spin–orbit coupling. The plasma frequency is Drude's, unscreened. All electrons are taken to have one mean free path λ, which isn't calculated. Correlations that make electrons heavier are left out.", "These are the figures of the magnetic order that is given, and can change much with that order."], "caution": "The crystal's structure or ground state is in some doubt; see the notes after the results.", "structure": {"cell": {"a": 4.175, "b": 17.183, "c": 4.069}, "sites": [["La", "4c", 0, 0.0999, 0.25], ["Ru", "4c", 0, 0.4602, 0.25], ["Ru", "4c", 0, 0.7506, 0.25], ["P", "4c", 0, 0.3185, 0.25]], "relaxed_in": "r²SCAN", "starting_structure": "a calculated one from the Alexandria database"}, "values": {"plasma_frequency_eV": 2.1, "rms_fermi_velocity_1e5_m_per_s": 2.62, "resistivity_times_mean_free_path_1e-16_ohm_m2": 31.2, "lowest_plasma_frequency_eV": 1.52, "highest_plasma_frequency_eV": 2.65, "resistivity_times_mean_free_path_along_best_axis_1e-16_ohm_m2": 20.7, "resistivity_times_mean_free_path_along_worst_axis_1e-16_ohm_m2": 63.1}, "ground_state": {"method": "r²SCAN", "program": "dft", "energy_above_hull_meV_per_atom": 85, "magnetic_order": "antiferromagnetic", "kind_of_order_is_decided_in_this_method": false}, "notes_on_the_results": {"notes": ["The plasma frequency is 2.65 eV along c, 1.98 along a and 1.52 along b, with a root mean square of 2.10. On their own k-mesh, these sums have 0.45 states per eV and atom at the Fermi level.", "The resistivity times λ is 20.7 × 10⁻¹⁶ Ω m² along c, 31.4 along a and 63.1 along b, with a harmonic mean of 31.2.", "The remaining notes are on the crystal's structure and ground state.", "The magnetic order is undecided, since the lowest states are too close to rank with confidence. DFT often gives a metal weak moments that the real one lacks, so this one's may not be real.", "The ground state leaves out spin–orbit coupling, which is strong on Ru, and can change or remove the moments, and with them the order and any gap."]}, "run_times": {"this_property": ["r²SCAN single point with band energies, 8 runs (16 atoms, 288 k-points, spin-polarised): from 33 s (bands at 60 k-points) to 1.8 min (bands at 320 k-points) on 16 vCPUs (AMD EPYC), summing to 9.7 min.", "BoltzTraP2, band interpolation and Boltzmann transport, 4 runs (16 atoms, 20 bands): from 6 s (60 irreducible k-points) to 11 s (900 irreducible k-points) on 4 vCPUs (AMD EPYC), summing to 29 s.", "Together these used 2.6 vCPU-hours."]}}